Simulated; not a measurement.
{"formula": "Li4SrP2", "space_group": "R-3m", "property": "point defect", "of": {"defect": "P vacancy"}, "method": {"name": "DD-RSH-CAM supercell at one k-point, with the atoms held where r²SCAN left them after a search in PBEsol, and corrected for its size", "program": "VASP 6.6.1, with our DFT code for the band gap and the permittivities, and pydefect 0.10.1 for the correction", "known_error": "Seven anion vacancies' levels were 0.2 eV from measured ones on average."}, "notes": ["Charges from +3 to +1 were calculated, in a supercell of 49 atoms whose images lie 10.2 Å apart. There, at one mean-value k-point, away from Γ, VASP relaxed six defect structures with PBEsol, and then, with r²SCAN, the best at each charge that the defect held. A relaxation stops, often at its first step in the second functional, once it is predicted to gain under 4 meV more in the first or 8 meV in the second, and that gain is counted. One that runs out of steps may have up to 50 meV left. The size correction (after Kumagai and Oba) uses a static permittivity of 13.2 to 17.6 by axis.", "A shallow level's depth isn't the hybrid's own, since the model takes its mass and permittivity from the study in r²SCAN.", "The remaining notes are on the crystal's structure and ground state.", "The gap in r²SCAN is typically 20 to 30% too narrow, by our tests."], "caution": "Some of these results are doubtful; see the notes after them.", "values": {"host_band_gap_eV": 1.94, "stable_charges": [2, 1, 0], "further_charges_may_be_stable": true, "transition_levels": [{"charges": "+2/+1", "above_valence_band_eV": 0.61, "below_conduction_band_eV": 1.33}, {"charges": "+1/0", "above_valence_band_eV": 1.91, "below_conduction_band_eV": 0.03, "kind": "shallow donor"}]}, "structure": {"cell": {"a": 4.284, "c": 23.526}, "sites": [["Li", "6c", 0, 0, 0.1377], ["Li", "6c", 0, 0, 0.4298], ["Sr", "3a", 0, 0, 0], ["P", "6c", 0, 0, 0.2458]], "relaxed_in": "r²SCAN", "starting_structure": "a calculated one from the Materials Project"}, "ground_state": {"method": "r²SCAN", "program": "our DFT code", "energy_above_hull_meV_per_atom": 0, "magnetic_order": "none"}, "notes_on_the_results": {"notes": ["VASP then ran DD-RSH-CAM on three of the defect's structures and on the perfect cell, with the atoms held. Those are the states that were stable in r²SCAN or might become so, and the hybrid hasn't tested any other charge. The valence-band top is the perfect cell's highest level, moved by r²SCAN's step from its k-point to the true top, and the gap of 1.9 eV is DD-RSH-CAM's by our DFT code. DD-RSH-CAM's share of exact exchange falls from 100% at short range to 15% at long range, which is the inverse of the crystal's electronic permittivity, and is half way between at 0.4 Å.", "As the Fermi level rises through the gap, the defect's charge goes from +2 to +1, then 0. (+2/+1) lies 0.61 eV above the valence-band top and 1.33 eV below the conduction-band bottom. (+1/0) is shallow: no supercell had that charge, and a hydrogen-like model with a calculated band mass of 0.45 free-electron masses binds it by roughly 0.029 eV. No negative state was found to be stable in the gap.", "Counting from the valence-band top, the study from r²SCAN's energies, in HSE06's gap of 1.7 eV, has (+2/+1) at 0.53 eV; (+1/0) shallow, about 0.029 eV from the conduction-band bottom by a hydrogen-like model. That puts (+2/+1) 1.12 eV below HSE06's conduction-band bottom.", "At a charge of +2, with one unpaired electron, its 7 nearest Li (at first 2.48 to 2.74 Å away) move by 0.1 to 0.3 Å outwards. At a charge of +1, its 7 nearest Li (at first 2.48 to 2.74 Å away) move by up to 0.2 Å outwards and 0.1 Å inwards.", "No run was made at a charge of 0, so a deeper state there isn't ruled out. No run was made at a negative charge, since the search stops where PBEsol shows no level of the defect's own for more electrons, so such a state isn't ruled out. No search was made for a distortion that traps its electron on the host's atoms, and one so light is taken to stay free."]}, "run_times": {"this_property": ["Our DFT code, r²SCAN DFPT permittivity and Born charges with their ground state (7 atoms, 196 k-points, further k-points of its own for the field's response): 11 s on 16 vCPUs (AMD EPYC).", "Our DFT code, RPA@r²SCAN dielectric matrix at one q-point with its ground state (7 atoms, 4 k-points, 1,119 empty bands, 150 eV screening cutoff): 5 s on 16 vCPUs (AMD EPYC).", "Our DFT code, DD-RSH-CAM single point (7 atoms, 196 k-points): 30 s on 16 vCPUs (Intel Xeon).", "Our DFT code, DD-RSH-CAM's screened stand-in single point with band energies (7 atoms, 196 k-points, bands at 1 k-point): 52 s on 16 vCPUs (Intel Xeon).", "Our DFT code, r²SCAN single point (7 atoms, 81 k-points): 5 s on 4 vCPUs (AMD EPYC).", "Our DFT code, HSE06 single point with band energies (7 atoms, 196 k-points, bands at 1 k-point): 28 s on 16 vCPUs (Intel Xeon).", "Our DFT code, r²SCAN single point with band energies (7 atoms, 196 k-points, bands at 4 k-points): 3 s on 4 vCPUs (AMD EPYC).", "Our DFT code, r²SCAN DFPT Γ-point phonons, permittivity and Born charges with their ground state (7 atoms, 196 k-points, further k-points of its own for the field's response): 18 s on 16 vCPUs (AMD EPYC).", "pydefect, finite-size charge corrections, 12 runs: 2 to 4 s each on 4 vCPUs, summing to 34 s.", "Its runs, timed or not, include those on the perfect crystal, and the semilocal search for the defect's structures."]}}